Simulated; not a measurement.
{"formula": "PbBrF", "space_group": "P4/nmm", "property": "relaxed structure and ground state", "method": {"name": "revPBE", "program": "dft", "in_general": "The crystal is relaxed with density functional theory in a plane-wave PAW code, using revPBE, a GGA functional, with spin. DFT starts from a learned potential's guess (PET-MAD or PET-OMat) where that lies near the starting structure, and from the starting structure too where the guess goes far. A few collinear magnetic orders are tried wherever a moment survives, and the relaxation keeps the starting symmetry unless such an order lowers it. All this is at 0 K, for perfectly ordered crystals, without zero-point energy, spin–orbit coupling, a Hubbard U or long-range dispersion forces.", "caveats": ["Spin–orbit coupling, which is left out, may narrow this gap. In our tests on 186 insulators with lead, pooled over methods from PBE and r²SCAN to hybrids and G₀W₀, it took 0.3 eV off the gap in the median, and up to 1.4."]}, "structure": {"origin_choice": 2, "cell": {"a": 4.158, "c": 11.056}, "sites": [["Pb", "2c", 0.25, 0.25, 0.1398], ["Br", "2c", 0.25, 0.25, 0.7335], ["F", "2a", 0.75, 0.25, 0]], "relaxed_in": "revPBE", "starting_structure": "a measured one from the Crystallography Open Database", "before_relaxation": {"space_group": "P4/nmm", "origin_choice": 2, "cell": {"a": 4.18, "c": 7.59}, "sites": [["Pb", "2c", 0.25, 0.25, 0.195], ["Br", "2c", 0.25, 0.25, 0.65], ["F", "2a", 0.75, 0.25, 0]]}}, "values": {"volume_Å3_per_atom": 31.87, "density_g_per_cm3": 5.32, "formation_energy_eV_per_atom": -1.608, "band_gap_eV": 3.1, "least_direct_gap_eV": 3.37, "magnetic_order": "none"}, "measured": ["Measured at an unlisted temperature: a = 4.180 Å and c = 7.590 Å (Bannister, Mineralogical Magazine and Journal of the Mineralogical Society, 1935; COD 9011785). Cells that old were often given in kX units, and so may be 0.2% too short. The relaxed volume is 44.1% larger. In the measured cell, the relaxed fractional coordinates put the farthest atom 0.63 Å from its measured place. One Pb atom's 4 nearest Br in the measured crystal lie at a mean of 3.18 Å, and in the relaxed one the same atoms lie at a mean of 3.26 Å. Either the calculation or the measurement may be at fault, since published coordinates are often much less sure than the cell."], "notes_on_the_results": {"notes": ["Relaxed PbBrF: space group P4/nmm, 6 atoms in the primitive cell, 31.87 Å³ per atom, 5.32 g/cm³", "Neighbours: Pb has 4 F at 2.59 Å and 4 Br at 3.26 Å [PbF₄Br₄ square antiprism]. Br has 4 Pb at 3.26 Å. F has 4 Pb at 2.59 Å.", "The strongest bonds, judged by their lengths, form layers, and the shortest contact between those is Br–Br at 5.94 Å.", "DFT ends in this structure from a learned potential's guess, which lay near the starting structure.", "Formation energy: −1.608 eV per atom, from fcc Pb (space group Fm-3m), solid Br₂ (space group Cmce) and F₂ molecules.", "Magnetism: no moments survive from a start with parallel spins.", "Band gap (revPBE): 3.10 eV, indirect, from a point near k = (0.17, 0.17, 0.39) to Z. The least direct gap is 3.37 eV, at Z. Spin–orbit coupling, which is left out, may narrow this gap. In our tests on 186 insulators with lead, pooled over methods from PBE and r²SCAN to hybrids and G₀W₀, it took 0.3 eV off the gap in the median, and up to 1.4. Here k is in the reciprocal axes of the conventional cell."]}, "run_times": {"this_calculation": ["revPBE single point (6 atoms, 64 k-points, spin-polarised): 4 s on 4 vCPUs (AMD EPYC).", "revPBE relaxation, 3 runs (6 atoms): from 3 s (50 k-points, 2 steps) to 17 s (64 k-points, 16 steps) on 4 vCPUs (AMD EPYC), summing to 23 s.", "revPBE single point with band energies, 2 runs (6 atoms, 50 k-points): 3 s (bands at 21 k-points) and 6 s (bands at 59 k-points) on 4 vCPUs (AMD EPYC).", "Together these used 2.4 vCPU-minutes."]}}